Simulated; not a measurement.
{"formula": "AgS2O6Cl2", "space_group": "P-1", "property": "relaxed structure and formation energy", "method": {"name": "r²SCAN+rVV10", "program": "dft", "known_error": "On layered crystals in our tests, it missed measured formation enthalpies by 0.08 eV per atom and volumes by 1.9% on average. Its competing phases and elements may have used any of our builds. Put on one zero, their energies agreed within 0.13 meV per atom in nine of ten, but about one magnetic run in fifty ended in another state."}, "notes": ["The hull is built from a list of measured and predicted phases of these elements, in the same method. Most of those were relaxed by a learned potential and then loosely by DFT, which in a few left the potential's cell as it was.", "In our tests the cohesive energies of 22 transition metals missed by 0.4 eV per atom on average, and a compound carries its elements' errors in proportion.", "A label such as O1 counts that element's sites, in the structure's order.", "The formation energy is relative to fcc Ag, orthorhombic S₈, Cl₂ molecules and O₂ molecules.", "Our list of phases has no other structure of this formula, so none was compared.", "Its gap is called direct or indirect in the zone of the magnetic cell, which is twice as large as the crystal's primitive cell and folds its bands.", "Without a U, the gap in r²SCAN+rVV10 of a compound with moments on an open d shell can be several times too narrow.", "r²SCAN+rVV10 can choose the wrong magnetic order, or give one to a crystal that really has none."], "values": {"formation_energy_eV_per_atom": -0.966, "energy_above_hull_meV_per_atom": 38, "cohesive_energy_eV_per_atom": 3.61, "band_gap_eV": 0.8, "gap_is_direct": false, "least_direct_gap_eV": 0.85, "density_g_per_cm3": 2.69, "volume_Å3_per_atom": 19.03, "magnetic_order": "antiferromagnetic", "kind_of_order_is_decided_in_this_method": true, "net_moment_μB_per_formula_unit": 0.0, "dimensions_of_bonding": 2, "is_polar": false, "nearest_neighbours_Å": {"S–O": 1.44, "S–Cl": 2.03, "Ag–O": 2.16}, "neighbours": {"Ag": "6 O (2 at 2.16, 2 at 2.18 and 2 at 2.54 Å) [AgO₆ octahedron, uneven bonds, angles 85 to 95°]", "S": "3 O (1 at 1.44 and 2 at 1.47 Å) and 1 Cl at 2.03 Å", "Cl": "1 S at 2.03 Å", "O1": "1 S at 1.47 Å and 1 Ag at 2.16 Å (S–O–Ag 128°)", "O2": "1 S at 1.44 Å and 1 Ag at 2.54 Å (S–O–Ag 125°)", "O3": "1 S at 1.47 Å and 1 Ag at 2.18 Å (S–O–Ag 126°)"}, "lowest_mixture_of_other_formulas": [{"formula": "SO3", "space_group": "P2_1/c", "share_of_atoms": 0.727, "formation_energy_eV_per_atom": -1.164, "structure_is_from": "the Materials Project"}, {"formula": "Ag3Cl5", "space_group": "C2/m", "share_of_atoms": 0.242, "formation_energy_eV_per_atom": -0.621, "structure_is_by_analogy": true}, {"formula": "Cl2", "space_group": "Cmce", "share_of_atoms": 0.03, "formation_energy_eV_per_atom": -0.207, "structure_is_from": "the Materials Project"}], "energy_above_that_mixture_meV_per_atom": 38}, "structure": {"cell": {"a": 4.864, "b": 5.03, "c": 9.782, "alpha": 86.13, "beta": 88.81, "gamma": 61.24}, "sites": [["Ag", "1a", 0, 0, 0], ["S", "2i", 0.3501, 0.3209, 0.8209], ["Cl", "2i", 0.3441, 0.2947, 0.615], ["O", "2i", 0.0566, 0.3287, 0.8662], ["O", "2i", 0.3616, 0.595, 0.8427], ["O", "2i", 0.3729, 0.9628, 0.1321]], "relaxed_in": "r²SCAN+rVV10", "before_relaxation": {"source": "a calculated one from the Alexandria database", "space_group": "P-3", "cell": {"a": 5.284, "c": 9.348}, "sites": [["Ag", "1a", 0, 0, 0], ["S", "2d", "1/3", "2/3", 0.1814], ["Cl", "2d", "1/3", "2/3", 0.3997], ["O", "6g", 0.0681, 0.3958, 0.1413]]}}, "notes_on_the_results": {"notes": ["DFT reaches this structure both by itself and after a learned potential has taken the relaxation's first steps. No distortion of lower symmetry was looked for, except any that an order of spins or orbitals brings, so the crystal may be unstable against one.", "The crystal's relaxation began in space group P-3 with 11 atoms in the primitive cell, and didn't keep that symmetry.", "Through its 6 O, Ag shares corners with 6 S. Through its 1 Cl and 3 O, S shares corners with 3 Ag.", "The strongest bonds, judged by their lengths, form layers, and the shortest contact between those is Cl–Cl at 3.55 Å.", "The starting structure's symmetry leaves electrons in a partly filled degenerate level, so strains that split it were tried too, and led to this state."]}, "run_times": {"relaxation_and_ground_state": ["The learned potential PET-MAD, first guess at the structure, which DFT may not use (11 atoms): 10 s on 4 vCPUs (AMD EPYC).", "r²SCAN+rVV10 single point, 5 runs (11 atoms): from 6 s (75 k-points, spin-polarised, light settings) to 13 s (108 k-points, spin-polarised, light settings) on 4 vCPUs, summing to 46 s.", "r²SCAN+rVV10 single point, 21 runs (spin-polarised): from 4 s (11 atoms, 75 k-points, light settings) to 42 s (44 atoms, 36 k-points, light settings) on 16 vCPUs, summing to 3.7 min.", "r²SCAN+rVV10 relaxation, 5 runs (spin-polarised): from 13 s (11 atoms, 75 k-points, 7 steps) to 74 s (11 atoms, 192 k-points, 14 steps) on 16 vCPUs, summing to 3.2 min.", "r²SCAN+rVV10 single point with band energies, 3 runs (22 atoms, 96 k-points, spin-polarised): from 39 s (bands at 15 k-points) to 76 s (bands at 215 k-points) on 16 vCPUs (Intel Xeon), summing to 2.8 min.", "Together these used 2.6 vCPU-hours."]}}